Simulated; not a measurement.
{"material": "Ta in Au", "family": "solutes and stacking faults in silver and gold", "design": {"metal": "Au", "solute": "Ta"}, "subject": "A solute's effect on the intrinsic stacking fault of an fcc metal", "method": "The DFT code: r²SCAN with PAW at 420 eV and Gaussian smearing of 0.2 eV, extrapolated to none. Periodic stacks of six close-packed layers of four atoms, with and without an intrinsic fault, have their atoms relaxed in a fixed cell, on a mesh of 15×15×5 k-points, or 17×17×6 in Cu. A solute's volume comes from the stress in a cube of 108 atoms, which the learned potential PET-OMat relaxes first. It has 6×6×6 k-points, or 3×3×3 where a solute off centre leaves too little symmetry, which moved three solutes' volumes by 0.3 to 0.8 Å³. Solutes from Ti to Co, Nb to Ru and Ta to Os are given a starting spin. If PET-OMat finds that a rattle lowers any stack with the solute, all four start from its rattled minima. Those stacks, and the ones with spin in Ag or Au, have 11×11×4 k-points, or 13×13×5 in Cu.", "check_against_measurements": {"summary": "Six pure metals' faults were compared with the medians of electron microscopy's values (among them Cockayne 1971, Stobbs 1971, Jenkins 1972, Carter 1977, Mills 1989 and Balk 2001), and the ratio between two of them was about 30% off. Five solutes' slopes were 1.6 mJ/m² off for each at.%, against 2.7 for predicting no change: Sn in Ag (Ruff 1967), and in Cu, where ours were all steeper, Al (Carter 1977 and others), Mn (Phil. Mag. A 56, 161, 1987), Zn (Howie 1961) and Ge (J. Phys. Soc. Japan 18 Suppl. II, 118, 1963), the last two being single alloys of 8 to 10 at.% that we set against other studies' pure Cu. A sixth, Mg in Al (Kritzinger 1967), whose measured change is within its own error, was missed by 36. Those slopes took the pure metal as the zero. After tests in thicker stacks the third layer replaced it, and the same five are then 0.95 mJ/m² off, which is no fresh test. Differences between solutes were tested only within Cu, while nothing checks a solute in Au or the added volume.", "properties": {"slope of the stacking-fault energy": {"bar": "missed, with an error of 1.6 mJ/m² on five solutes in Cu and Ag, which is just at the bar and beats the 2.7 of predicting no change, though counting an imprecise measurement in Al would make both about 15, and the slope's zero has since been changed", "least_change_taken_as_resolved": "2.4 mJ/m² per at.%"}}}, "limits": "All is at 0 K. The solute takes the place of a metal atom and lies at random, so it doesn't gather at the fault, and whether it would dissolve or precipitate isn't tested. Each solute has six images of itself two bond lengths away in its layer, with their spins parallel. The third layer is the slope's zero, which leaves out whatever the solute does from afar, as by swelling the lattice. For six solutes in Cu, five of them picked since their third layer lay far from the pure metal's value, stacks of twelve layers gave slopes within 1.0 mJ/m² of these with their own farthest layer as the zero, and within 2.6 with the pure metal as the zero. All four slopes that were checked in Cu were 0.4 to 1.2 mJ/m² too negative, so the sign of a slope smaller than that is unsure. A solute with spin starts from one state in each cell, and no lower one is sought. In the DFT code, another start lowered the unrelaxed stack with the solute beside the fault by 0.04 to 0.06 eV for Ti in Ag, by 0.02 for V in Au, and by under 0.01 for six other pairs. There 0.01 eV is 0.4 mJ/m² in the slope, so the sign of Ti's in Ag is unsure.", "values": [{"property": "volume that one dissolved atom adds", "value": 0.408, "unit": "Å³"}, {"property": "stacking-fault energy of the pure metal", "value": 32.428, "unit": "mJ/m²"}, {"property": "slope of the stacking-fault energy", "value": 1.11, "unit": "mJ/m² per at.%"}], "report": "Au is fcc here, with a = 4.124 Å and a bulk modulus of 153 GPa.\nIn the grain, Ta (in place of one Au, 12 neighbours at 2.86 Å and the next at 4.18) changes the volume by +0.41 Å³, or +2% of one Au atom's. The learned potential PET-OMat relaxed that cell, and r²SCAN's forces on it were too small to ask for a further step.\nAt 0 K, the intrinsic stacking fault of pure Au costs 32.4 mJ/m². With Ta as a quarter of the first, second or third layer from the fault, it costs 19.4, 22.2 or 13.9. In so thin a stack the solute's images can shift all three alike, so the third is taken as the zero. A random solution has the first two's differences from it on both sides of the fault, so each at.% changes the fault's energy by +1.11 mJ/m².\nTa started with a spin, and keeps 0.6 µB with no fault, and 0.5, 0.5 and 0.5 µB with one.", "cells": [{"cell": "clean grain", "dft_version": "0.2.0", "k_mesh": [6, 6, 6], "energy_eV": -1421658.4147126144, "stress_GPa": [[-0.0061, 0.0, 0.0], [0.0, -0.0061, 0.0], [0.0, 0.0, -0.0061]], "total_site_moment_bohr_magnetons": 0.0, "start_made_by": "the ideal lattice", "start_angstrom": {"symbols": ["Au", "Au", "Au", "Au", "Au", "Au", "Au", "Au", "Au", "Au", "Au", "Au", "Au", "Au", "Au", "Au", "Au", "Au", "Au", "Au", "Au", "Au", "Au", "Au", "Au", "Au", "Au", "Au", "Au", "Au", "Au", "Au", "Au", "Au", "Au", "Au", "Au", "Au", "Au", "Au", "Au", "Au", "Au", "Au", "Au", "Au", "Au", "Au", "Au", "Au", "Au", "Au", "Au", "Au", "Au", "Au", "Au", "Au", "Au", "Au", "Au", "Au", "Au", "Au", "Au", "Au", "Au", "Au", "Au", "Au", "Au", "Au", "Au", "Au", "Au", "Au", "Au", "Au", "Au", "Au", "Au", "Au", "Au", "Au", "Au", "Au", "Au", "Au", "Au", "Au", "Au", "Au", "Au", "Au", "Au", "Au", "Au", "Au", "Au", "Au", "Au", "Au", "Au", "Au", "Au", "Au", "Au", "Au"], "cell": [[12.3729, 0.0, 0.0], [0.0, 12.3729, 0.0], [0.0, 0.0, 12.3729]], "positions": [[0.0, 0.0, 0.0], [0.0, 2.06215, 2.06215], [2.06215, 0.0, 2.06215], [2.06215, 2.06215, 0.0], [0.0, 0.0, 4.1243], [0.0, 2.06215, 6.18645], [2.06215, 0.0, 6.18645], [2.06215, 2.06215, 4.1243], [0.0, 0.0, 8.2486], [0.0, 2.06215, 10.31075], [2.06215, 0.0, 10.31075], [2.06215, 2.06215, 8.2486], [0.0, 4.1243, 0.0], [0.0, 6.18645, 2.06215], [2.06215, 4.1243, 2.06215], [2.06215, 6.18645, 0.0], [0.0, 4.1243, 4.1243], [0.0, 6.18645, 6.18645], [2.06215, 4.1243, 6.18645], [2.06215, 6.18645, 4.1243], [0.0, 4.1243, 8.2486], [0.0, 6.18645, 10.31075], [2.06215, 4.1243, 10.31075], [2.06215, 6.18645, 8.2486], [0.0, 8.2486, 0.0], [0.0, 10.31075, 2.06215], [2.06215, 8.2486, 2.06215], [2.06215, 10.31075, 0.0], [0.0, 8.2486, 4.1243], [0.0, 10.31075, 6.18645], [2.06215, 8.2486, 6.18645], [2.06215, 10.31075, 4.1243], [0.0, 8.2486, 8.2486], [0.0, 10.31075, 10.31075], [2.06215, 8.2486, 10.31075], [2.06215, 10.31075, 8.2486], [4.1243, 0.0, 0.0], [4.1243, 2.06215, 2.06215], [6.18645, 0.0, 2.06215], [6.18645, 2.06215, 0.0], [4.1243, 0.0, 4.1243], [4.1243, 2.06215, 6.18645], [6.18645, 0.0, 6.18645], [6.18645, 2.06215, 4.1243], [4.1243, 0.0, 8.2486], [4.1243, 2.06215, 10.31075], [6.18645, 0.0, 10.31075], [6.18645, 2.06215, 8.2486], [4.1243, 4.1243, 0.0], [4.1243, 6.18645, 2.06215], [6.18645, 4.1243, 2.06215], [6.18645, 6.18645, 0.0], [4.1243, 4.1243, 4.1243], [4.1243, 6.18645, 6.18645], [6.18645, 4.1243, 6.18645], [6.18645, 6.18645, 4.1243], [4.1243, 4.1243, 8.2486], [4.1243, 6.18645, 10.31075], [6.18645, 4.1243, 10.31075], [6.18645, 6.18645, 8.2486], [4.1243, 8.2486, 0.0], [4.1243, 10.31075, 2.06215], [6.18645, 8.2486, 2.06215], [6.18645, 10.31075, 0.0], [4.1243, 8.2486, 4.1243], [4.1243, 10.31075, 6.18645], [6.18645, 8.2486, 6.18645], [6.18645, 10.31075, 4.1243], [4.1243, 8.2486, 8.2486], [4.1243, 10.31075, 10.31075], [6.18645, 8.2486, 10.31075], [6.18645, 10.31075, 8.2486], [8.2486, 0.0, 0.0], [8.2486, 2.06215, 2.06215], [10.31075, 0.0, 2.06215], [10.31075, 2.06215, 0.0], [8.2486, 0.0, 4.1243], [8.2486, 2.06215, 6.18645], [10.31075, 0.0, 6.18645], [10.31075, 2.06215, 4.1243], [8.2486, 0.0, 8.2486], [8.2486, 2.06215, 10.31075], [10.31075, 0.0, 10.31075], [10.31075, 2.06215, 8.2486], [8.2486, 4.1243, 0.0], [8.2486, 6.18645, 2.06215], [10.31075, 4.1243, 2.06215], [10.31075, 6.18645, 0.0], [8.2486, 4.1243, 4.1243], [8.2486, 6.18645, 6.18645], [10.31075, 4.1243, 6.18645], [10.31075, 6.18645, 4.1243], [8.2486, 4.1243, 8.2486], [8.2486, 6.18645, 10.31075], [10.31075, 4.1243, 10.31075], [10.31075, 6.18645, 8.2486], [8.2486, 8.2486, 0.0], [8.2486, 10.31075, 2.06215], [10.31075, 8.2486, 2.06215], [10.31075, 10.31075, 0.0], [8.2486, 8.2486, 4.1243], [8.2486, 10.31075, 6.18645], [10.31075, 8.2486, 6.18645], [10.31075, 10.31075, 4.1243], [8.2486, 8.2486, 8.2486], [8.2486, 10.31075, 10.31075], [10.31075, 8.2486, 10.31075], [10.31075, 10.31075, 8.2486]]}, "relaxed_by_dft_angstrom": {"symbols": ["Au", "Au", "Au", "Au", "Au", "Au", "Au", "Au", "Au", "Au", "Au", "Au", "Au", "Au", "Au", "Au", "Au", "Au", "Au", "Au", "Au", "Au", "Au", "Au", "Au", "Au", "Au", "Au", "Au", "Au", "Au", "Au", "Au", "Au", "Au", "Au", "Au", "Au", "Au", "Au", "Au", "Au", "Au", "Au", "Au", "Au", "Au", "Au", "Au", "Au", "Au", "Au", "Au", "Au", "Au", "Au", "Au", "Au", "Au", "Au", "Au", "Au", "Au", "Au", "Au", "Au", "Au", "Au", "Au", "Au", "Au", "Au", "Au", "Au", "Au", "Au", "Au", "Au", "Au", "Au", "Au", "Au", "Au", "Au", "Au", "Au", "Au", "Au", "Au", "Au", "Au", "Au", "Au", "Au", "Au", "Au", "Au", "Au", "Au", "Au", "Au", "Au", "Au", "Au", "Au", "Au", "Au", "Au"], "cell": [[12.3729, 0.0, 0.0], [0.0, 12.3729, 0.0], [0.0, 0.0, 12.3729]], "positions": [[0.0, 0.0, 0.0], [0.0, 2.06215, 2.06215], [2.06215, 0.0, 2.06215], [2.06215, 2.06215, 0.0], [0.0, 0.0, 4.1243], [0.0, 2.06215, 6.18645], [2.06215, 0.0, 6.18645], [2.06215, 2.06215, 4.1243], [0.0, 0.0, 8.2486], [0.0, 2.06215, 10.31075], [2.06215, 0.0, 10.31075], [2.06215, 2.06215, 8.2486], [0.0, 4.1243, 0.0], [0.0, 6.18645, 2.06215], [2.06215, 4.1243, 2.06215], [2.06215, 6.18645, 0.0], [0.0, 4.1243, 4.1243], [0.0, 6.18645, 6.18645], [2.06215, 4.1243, 6.18645], [2.06215, 6.18645, 4.1243], [0.0, 4.1243, 8.2486], [0.0, 6.18645, 10.31075], [2.06215, 4.1243, 10.31075], [2.06215, 6.18645, 8.2486], [0.0, 8.2486, 0.0], [0.0, 10.31075, 2.06215], [2.06215, 8.2486, 2.06215], [2.06215, 10.31075, 0.0], [0.0, 8.2486, 4.1243], [0.0, 10.31075, 6.18645], [2.06215, 8.2486, 6.18645], [2.06215, 10.31075, 4.1243], [0.0, 8.2486, 8.2486], [0.0, 10.31075, 10.31075], [2.06215, 8.2486, 10.31075], [2.06215, 10.31075, 8.2486], [4.1243, 0.0, 0.0], [4.1243, 2.06215, 2.06215], [6.18645, 0.0, 2.06215], [6.18645, 2.06215, 0.0], [4.1243, 0.0, 4.1243], [4.1243, 2.06215, 6.18645], [6.18645, 0.0, 6.18645], [6.18645, 2.06215, 4.1243], [4.1243, 0.0, 8.2486], [4.1243, 2.06215, 10.31075], [6.18645, 0.0, 10.31075], [6.18645, 2.06215, 8.2486], [4.1243, 4.1243, 0.0], [4.1243, 6.18645, 2.06215], [6.18645, 4.1243, 2.06215], [6.18645, 6.18645, 0.0], [4.1243, 4.1243, 4.1243], [4.1243, 6.18645, 6.18645], [6.18645, 4.1243, 6.18645], [6.18645, 6.18645, 4.1243], [4.1243, 4.1243, 8.2486], [4.1243, 6.18645, 10.31075], [6.18645, 4.1243, 10.31075], [6.18645, 6.18645, 8.2486], [4.1243, 8.2486, 0.0], [4.1243, 10.31075, 2.06215], [6.18645, 8.2486, 2.06215], [6.18645, 10.31075, 0.0], [4.1243, 8.2486, 4.1243], [4.1243, 10.31075, 6.18645], [6.18645, 8.2486, 6.18645], [6.18645, 10.31075, 4.1243], [4.1243, 8.2486, 8.2486], [4.1243, 10.31075, 10.31075], [6.18645, 8.2486, 10.31075], [6.18645, 10.31075, 8.2486], [8.2486, 0.0, 0.0], [8.2486, 2.06215, 2.06215], [10.31075, 0.0, 2.06215], [10.31075, 2.06215, 0.0], [8.2486, 0.0, 4.1243], [8.2486, 2.06215, 6.18645], [10.31075, 0.0, 6.18645], [10.31075, 2.06215, 4.1243], [8.2486, 0.0, 8.2486], [8.2486, 2.06215, 10.31075], [10.31075, 0.0, 10.31075], [10.31075, 2.06215, 8.2486], [8.2486, 4.1243, 0.0], [8.2486, 6.18645, 2.06215], [10.31075, 4.1243, 2.06215], [10.31075, 6.18645, 0.0], [8.2486, 4.1243, 4.1243], [8.2486, 6.18645, 6.18645], [10.31075, 4.1243, 6.18645], [10.31075, 6.18645, 4.1243], [8.2486, 4.1243, 8.2486], [8.2486, 6.18645, 10.31075], [10.31075, 4.1243, 10.31075], [10.31075, 6.18645, 8.2486], [8.2486, 8.2486, 0.0], [8.2486, 10.31075, 2.06215], [10.31075, 8.2486, 2.06215], [10.31075, 10.31075, 0.0], [8.2486, 8.2486, 4.1243], [8.2486, 10.31075, 6.18645], [10.31075, 8.2486, 6.18645], [10.31075, 10.31075, 4.1243], [8.2486, 8.2486, 8.2486], [8.2486, 10.31075, 10.31075], [10.31075, 8.2486, 10.31075], [10.31075, 10.31075, 8.2486]]}}, {"cell": "grain with one Ta", "site": "in place of one Au, 12 neighbours at 2.86 Å and the next at 4.18", "energy_from_the_grain_eV": 0.0, "dft_version": "0.2.0", "k_mesh": [6, 6, 6], "energy_eV": -1418438.8797616854, "stress_GPa": [[-0.039, -0.0, -0.0], [-0.0, -0.039, -0.0], [-0.0, -0.0, -0.039]], "total_site_moment_bohr_magnetons": 0.0, "start_made_by": "relaxation in the learned potential PET-OMat", "start_angstrom": {"symbols": ["Ta", "Au", "Au", "Au", "Au", "Au", "Au", "Au", "Au", "Au", "Au", "Au", "Au", "Au", "Au", "Au", "Au", "Au", "Au", "Au", "Au", "Au", "Au", "Au", "Au", "Au", "Au", "Au", "Au", "Au", "Au", "Au", "Au", "Au", "Au", "Au", "Au", "Au", "Au", "Au", "Au", "Au", "Au", "Au", "Au", "Au", "Au", "Au", "Au", "Au", "Au", "Au", "Au", "Au", "Au", "Au", "Au", "Au", "Au", "Au", "Au", "Au", "Au", "Au", "Au", "Au", "Au", "Au", "Au", "Au", "Au", "Au", "Au", "Au", "Au", "Au", "Au", "Au", "Au", "Au", "Au", "Au", "Au", "Au", "Au", "Au", "Au", "Au", "Au", "Au", "Au", "Au", "Au", "Au", "Au", "Au", "Au", "Au", "Au", "Au", "Au", "Au", "Au", "Au", "Au", "Au", "Au", "Au"], "cell": [[12.3729, 0.0, 0.0], [0.0, 12.3729, 0.0], [0.0, 0.0, 12.3729]], "positions": [[0.001141, 0.002503, 0.005775], [0.001141, 2.026728, 2.03], [2.025366, 0.002503, 2.03], [2.025366, 2.026728, 0.005775], [0.001141, 0.002503, 4.189327], [0.001141, 2.086522, 6.192225], [2.08516, 0.002503, 6.192225], [2.058257, 2.059619, 4.122532], [0.001141, 0.002503, 8.195123], [0.001141, 2.026728, 10.35445], [2.025366, 0.002503, 10.35445], [2.058257, 2.059619, 8.261918], [0.001141, 4.186055, 0.005775], [0.001141, 6.188953, 2.089794], [2.058257, 4.11926, 2.062891], [2.08516, 6.188953, 0.005775], [0.001141, 4.120742, 4.124014], [0.001141, 6.188953, 6.192225], [2.066663, 4.128444, 6.192225], [2.066663, 6.188953, 4.131716], [0.001141, 4.120742, 8.260436], [0.001141, 6.188953, 10.294656], [2.058257, 4.11926, 10.321559], [2.066663, 6.188953, 8.252735], [0.001141, 8.191851, 0.005775], [0.001141, 10.351178, 2.03], [2.058257, 8.258646, 2.062891], [2.025366, 10.351178, 0.005775], [0.001141, 8.257164, 4.124014], [0.001141, 10.291384, 6.192225], [2.066663, 8.249463, 6.192225], [2.058257, 10.318287, 4.122532], [0.001141, 8.257164, 8.260436], [0.001141, 10.351178, 10.35445], [2.058257, 8.258646, 10.321559], [2.058257, 10.318287, 8.261918], [4.184693, 0.002503, 0.005775], [4.117899, 2.059619, 2.062891], [6.187591, 0.002503, 2.089794], [6.187591, 2.086522, 0.005775], [4.11938, 0.002503, 4.124014], [4.127082, 2.068025, 6.192225], [6.187591, 0.002503, 6.192225], [6.187591, 2.068025, 4.131716], [4.11938, 0.002503, 8.260436], [4.117899, 2.059619, 10.321559], [6.187591, 0.002503, 10.294656], [6.187591, 2.068025, 8.252735], [4.11938, 4.120742, 0.005775], [4.127082, 6.188953, 2.071297], [6.187591, 4.128444, 2.071297], [6.187591, 6.188953, 0.005775], [4.12177, 4.123132, 4.126404], [4.127254, 6.188953, 6.192225], [6.187591, 4.128615, 6.192225], [6.187591, 6.188953, 4.131887], [4.12177, 4.123132, 8.258046], [4.127082, 6.188953, 10.313154], [6.187591, 4.128444, 10.313154], [6.187591, 6.188953, 8.252563], [4.11938, 8.257164, 0.005775], [4.117899, 10.318287, 2.062891], [6.187591, 8.249463, 2.071297], [6.187591, 10.291384, 0.005775], [4.12177, 8.254774, 4.126404], [4.127082, 10.309882, 6.192225], [6.187591, 8.249291, 6.192225], [6.187591, 10.309882, 4.131716], [4.12177, 8.254774, 8.258046], [4.117899, 10.318287, 10.321559], [6.187591, 8.249463, 10.313154], [6.187591, 10.309882, 8.252735], [8.19049, 0.002503, 0.005775], [8.257284, 2.059619, 2.062891], [10.349816, 0.002503, 2.03], [10.349816, 2.026728, 0.005775], [8.255802, 0.002503, 4.124014], [8.248101, 2.068025, 6.192225], [10.290022, 0.002503, 6.192225], [10.316926, 2.059619, 4.122532], [8.255802, 0.002503, 8.260436], [8.257284, 2.059619, 10.321559], [10.349816, 0.002503, 10.35445], [10.316926, 2.059619, 8.261918], [8.255802, 4.120742, 0.005775], [8.248101, 6.188953, 2.071297], [10.316926, 4.11926, 2.062891], [10.290022, 6.188953, 0.005775], [8.253412, 4.123132, 4.126404], [8.247929, 6.188953, 6.192225], [10.30852, 4.128444, 6.192225], [10.30852, 6.188953, 4.131716], [8.253412, 4.123132, 8.258046], [8.248101, 6.188953, 10.313154], [10.316926, 4.11926, 10.321559], [10.30852, 6.188953, 8.252735], [8.255802, 8.257164, 0.005775], [8.257284, 10.318287, 2.062891], [10.316926, 8.258646, 2.062891], [10.349816, 10.351178, 0.005775], [8.253412, 8.254774, 4.126404], [8.248101, 10.309882, 6.192225], [10.30852, 8.249463, 6.192225], [10.316926, 10.318287, 4.122532], [8.253412, 8.254774, 8.258046], [8.257284, 10.318287, 10.321559], [10.316926, 8.258646, 10.321559], [10.316926, 10.318287, 8.261918]]}, "relaxed_by_dft_angstrom": {"symbols": ["Ta", "Au", "Au", "Au", "Au", "Au", "Au", "Au", "Au", "Au", "Au", "Au", "Au", "Au", "Au", "Au", "Au", "Au", "Au", "Au", "Au", "Au", "Au", "Au", "Au", "Au", "Au", "Au", "Au", "Au", "Au", "Au", "Au", "Au", "Au", "Au", "Au", "Au", "Au", "Au", "Au", "Au", "Au", "Au", "Au", "Au", "Au", "Au", "Au", "Au", "Au", "Au", "Au", "Au", "Au", "Au", "Au", "Au", "Au", "Au", "Au", "Au", "Au", "Au", "Au", "Au", "Au", "Au", "Au", "Au", "Au", "Au", "Au", "Au", "Au", "Au", "Au", "Au", "Au", "Au", "Au", "Au", "Au", "Au", "Au", "Au", "Au", "Au", "Au", "Au", "Au", "Au", "Au", "Au", "Au", "Au", "Au", "Au", "Au", "Au", "Au", "Au", "Au", "Au", "Au", "Au", "Au", "Au"], "cell": [[12.3729, 0.0, 0.0], [0.0, 12.3729, 0.0], [0.0, 0.0, 12.3729]], "positions": [[0.001141, 0.002503, 0.005775], [0.001141, 2.026728, 2.03], [2.025366, 0.002503, 2.03], [2.025366, 2.026728, 0.005775], [0.001141, 0.002503, 4.189327], [0.001141, 2.086522, 6.192225], [2.08516, 0.002503, 6.192225], [2.058257, 2.059619, 4.122532], [0.001141, 0.002503, 8.195123], [0.001141, 2.026728, 10.35445], [2.025366, 0.002503, 10.35445], [2.058257, 2.059619, 8.261918], [0.001141, 4.186055, 0.005775], [0.001141, 6.188953, 2.089794], [2.058257, 4.11926, 2.062891], [2.08516, 6.188953, 0.005775], [0.001141, 4.120742, 4.124014], [0.001141, 6.188953, 6.192225], [2.066663, 4.128444, 6.192225], [2.066663, 6.188953, 4.131716], [0.001141, 4.120742, 8.260436], [0.001141, 6.188953, 10.294656], [2.058257, 4.11926, 10.321559], [2.066663, 6.188953, 8.252735], [0.001141, 8.191851, 0.005775], [0.001141, 10.351178, 2.03], [2.058257, 8.258646, 2.062891], [2.025366, 10.351178, 0.005775], [0.001141, 8.257164, 4.124014], [0.001141, 10.291384, 6.192225], [2.066663, 8.249463, 6.192225], [2.058257, 10.318287, 4.122532], [0.001141, 8.257164, 8.260436], [0.001141, 10.351178, 10.35445], [2.058257, 8.258646, 10.321559], [2.058257, 10.318287, 8.261918], [4.184693, 0.002503, 0.005775], [4.117898, 2.059619, 2.062891], [6.187591, 0.002503, 2.089794], [6.187591, 2.086522, 0.005775], [4.11938, 0.002503, 4.124014], [4.127082, 2.068025, 6.192225], [6.187591, 0.002503, 6.192225], [6.187591, 2.068025, 4.131716], [4.11938, 0.002503, 8.260436], [4.117898, 2.059619, 10.321559], [6.187591, 0.002503, 10.294656], [6.187591, 2.068025, 8.252735], [4.11938, 4.120742, 0.005775], [4.127082, 6.188953, 2.071297], [6.187591, 4.128444, 2.071297], [6.187591, 6.188953, 0.005775], [4.12177, 4.123132, 4.126404], [4.127253, 6.188953, 6.192225], [6.187591, 4.128615, 6.192225], [6.187591, 6.188953, 4.131887], [4.12177, 4.123132, 8.258046], [4.127082, 6.188953, 10.313154], [6.187591, 4.128444, 10.313154], [6.187591, 6.188953, 8.252563], [4.11938, 8.257164, 0.005775], [4.117898, 10.318287, 2.062891], [6.187591, 8.249463, 2.071297], [6.187591, 10.291384, 0.005775], [4.12177, 8.254774, 4.126404], [4.127082, 10.309882, 6.192225], [6.187591, 8.249291, 6.192225], [6.187591, 10.309882, 4.131716], [4.12177, 8.254774, 8.258046], [4.117898, 10.318287, 10.321559], [6.187591, 8.249463, 10.313154], [6.187591, 10.309882, 8.252735], [8.190489, 0.002503, 0.005775], [8.257284, 2.059619, 2.062891], [10.349816, 0.002503, 2.03], [10.349816, 2.026728, 0.005775], [8.255802, 0.002503, 4.124014], [8.248101, 2.068025, 6.192225], [10.290022, 0.002503, 6.192225], [10.316925, 2.059619, 4.122532], [8.255802, 0.002503, 8.260436], [8.257284, 2.059619, 10.321559], [10.349816, 0.002503, 10.35445], [10.316925, 2.059619, 8.261918], [8.255802, 4.120742, 0.005775], [8.248101, 6.188953, 2.071297], [10.316925, 4.11926, 2.062891], [10.290022, 6.188953, 0.005775], [8.253412, 4.123132, 4.126404], [8.247929, 6.188953, 6.192225], [10.30852, 4.128444, 6.192225], [10.30852, 6.188953, 4.131716], [8.253412, 4.123132, 8.258046], [8.248101, 6.188953, 10.313154], [10.316925, 4.11926, 10.321559], [10.30852, 6.188953, 8.252735], [8.255802, 8.257164, 0.005775], [8.257284, 10.318287, 2.062891], [10.316925, 8.258646, 2.062891], [10.349816, 10.351178, 0.005775], [8.253412, 8.254774, 4.126404], [8.248101, 10.309882, 6.192225], [10.30852, 8.249463, 6.192225], [10.316925, 10.318287, 4.122532], [8.253412, 8.254774, 8.258046], [8.257284, 10.318287, 10.321559], [10.316925, 8.258646, 10.321559], [10.316925, 10.318287, 8.261918]]}}, {"cell": "close-packed stack, pure, with no fault", "dft_version": "0.2.0", "k_mesh": [15, 15, 5], "energy_eV": -315924.10330173257, "stress_GPa": [[-0.015, 0.0, -0.0], [0.0, -0.015, -0.0], [-0.0, -0.0, -0.097]], "total_site_moment_bohr_magnetons": 0.0, "start_made_by": "the ideal lattice", "start_angstrom": {"symbols": ["Au", "Au", "Au", "Au", "Au", "Au", "Au", "Au", "Au", "Au", "Au", "Au", "Au", "Au", "Au", "Au", "Au", "Au", "Au", "Au", "Au", "Au", "Au", "Au"], "cell": [[5.832217, -0.0, -0.0], [2.916108, 5.050848, -0.0], [0.0, -0.0, 14.285955]], "positions": [[0.0, 0.0, 0.0], [1.458054, 2.525424, -0.0], [2.916108, -0.0, -0.0], [4.374163, 2.525424, -0.0], [1.458054, 0.841808, 2.380993], [2.916108, 3.367232, 2.380993], [4.374163, 0.841808, 2.380993], [5.832217, 3.367232, 2.380993], [2.916108, 1.683616, 4.761985], [4.374163, 4.20904, 4.761985], [5.832217, 1.683616, 4.761985], [7.290271, 4.20904, 4.761985], [4.374163, 2.525424, 7.142978], [2.916108, -0.0, 7.142978], [1.458054, 2.525424, 7.142978], [-0.0, -0.0, 7.142978], [5.832217, 3.367232, 9.52397], [4.374163, 0.841808, 9.52397], [2.916108, 3.367232, 9.52397], [1.458054, 0.841808, 9.52397], [7.290271, 4.20904, 11.904963], [5.832217, 1.683616, 11.904963], [4.374163, 4.20904, 11.904963], [2.916108, 1.683616, 11.904963]]}, "relaxed_by_dft_angstrom": {"symbols": ["Au", "Au", "Au", "Au", "Au", "Au", "Au", "Au", "Au", "Au", "Au", "Au", "Au", "Au", "Au", "Au", "Au", "Au", "Au", "Au", "Au", "Au", "Au", "Au"], "cell": [[5.832217, 0.0, 0.0], [2.916108, 5.050848, 0.0], [0.0, 0.0, 14.285955]], "positions": [[0.0, 0.0, 0.0], [1.458054, 2.525424, 0.0], [2.916109, 0.0, 0.0], [4.374163, 2.525424, 0.0], [1.458054, 0.841808, 2.380993], [2.916108, 3.367232, 2.380993], [4.374163, 0.841808, 2.380993], [5.832217, 3.367232, 2.380993], [2.916108, 1.683616, 4.761985], [4.374162, 4.20904, 4.761985], [5.832217, 1.683616, 4.761985], [7.290271, 4.20904, 4.761985], [4.374163, 2.525424, 7.142978], [2.916109, 0.0, 7.142978], [1.458054, 2.525424, 7.142978], [0.0, 0.0, 7.142978], [5.832217, 3.367232, 9.52397], [4.374163, 0.841808, 9.52397], [2.916108, 3.367232, 9.52397], [1.458054, 0.841808, 9.52397], [7.290271, 4.20904, 11.904963], [5.832217, 1.683616, 11.904963], [4.374162, 4.20904, 11.904963], [2.916108, 1.683616, 11.904963]]}}, {"cell": "close-packed stack, pure, with a fault", "dft_version": "0.2.0", "k_mesh": [15, 15, 5], "energy_eV": -315924.04367956345, "stress_GPa": [[0.1428, 0.0055, 0.0061], [0.0055, 0.1492, -0.0035], [0.0061, -0.0035, -0.6227]], "total_site_moment_bohr_magnetons": 0.0, "start_made_by": "the ideal lattice", "start_angstrom": {"symbols": ["Au", "Au", "Au", "Au", "Au", "Au", "Au", "Au", "Au", "Au", "Au", "Au", "Au", "Au", "Au", "Au", "Au", "Au", "Au", "Au", "Au", "Au", "Au", "Au"], "cell": [[5.832217, -0.0, -0.0], [2.916108, 5.050848, -0.0], [-1.458054, 0.841808, 14.285955]], "positions": [[0.0, 0.0, 0.0], [1.458054, 2.525424, -0.0], [2.916108, -0.0, -0.0], [4.374163, 2.525424, -0.0], [1.458054, 0.841808, 2.380993], [2.916108, 3.367232, 2.380993], [4.374163, 0.841808, 2.380993], [5.832217, 3.367232, 2.380993], [2.916108, 1.683616, 4.761985], [4.374163, 4.20904, 4.761985], [5.832217, 1.683616, 4.761985], [7.290271, 4.20904, 4.761985], [4.374163, 2.525424, 7.142978], [5.832217, 5.050848, 7.142978], [1.458054, 2.525424, 7.142978], [2.916108, 5.050848, 7.142978], [5.832217, 3.367232, 9.52397], [4.374163, 0.841808, 9.52397], [2.916108, 3.367232, 9.52397], [1.458054, 0.841808, 9.52397], [1.458054, 4.20904, 11.904963], [0.0, 1.683616, 11.904963], [4.374163, 4.20904, 11.904963], [2.916108, 1.683616, 11.904963]]}, "relaxed_by_dft_angstrom": {"symbols": ["Au", "Au", "Au", "Au", "Au", "Au", "Au", "Au", "Au", "Au", "Au", "Au", "Au", "Au", "Au", "Au", "Au", "Au", "Au", "Au", "Au", "Au", "Au", "Au"], "cell": [[5.832217, 0.0, 0.0], [2.916108, 5.050848, 0.0], [-1.458054, 0.841808, 14.285955]], "positions": [[-7.6e-05, 4.4e-05, 0.008715], [1.457978, 2.525468, 0.008715], [2.916033, 4.4e-05, 0.008715], [4.374087, 2.525468, 0.008715], [1.45807, 0.841799, 2.394103], [2.916124, 3.367223, 2.394103], [4.374178, 0.841799, 2.394103], [5.832232, 3.367223, 2.394103], [2.916099, 1.683621, 4.766628], [4.374153, 4.209045, 4.766628], [5.832208, 1.683621, 4.766628], [7.290262, 4.209045, 4.766628], [4.374172, 2.525419, 7.138335], [5.832226, 5.050843, 7.138335], [1.458063, 2.525419, 7.138335], [2.916117, 5.050843, 7.138335], [5.832201, 3.367241, 9.51086], [4.374147, 0.841817, 9.51086], [2.916093, 3.367241, 9.51086], [1.458039, 0.841817, 9.51086], [1.45813, 4.208996, 11.896248], [7.6e-05, 1.683572, 11.896248], [4.374238, 4.208996, 11.896248], [2.916184, 1.683572, 11.896248]]}}, {"cell": "close-packed stack, one Ta, with no fault", "dft_version": "0.2.0", "k_mesh": [11, 11, 4], "energy_eV": -312703.9739385586, "stress_GPa": [[-0.1675, -0.0, 0.0], [-0.0, -0.1675, -0.0], [0.0, -0.0, 0.0953]], "total_site_moment_bohr_magnetons": 0.88, "start_made_by": "the ideal lattice", "start_angstrom": {"symbols": ["Ta", "Au", "Au", "Au", "Au", "Au", "Au", "Au", "Au", "Au", "Au", "Au", "Au", "Au", "Au", "Au", "Au", "Au", "Au", "Au", "Au", "Au", "Au", "Au"], "cell": [[5.835045, 0.0, 0.0], [2.917523, 5.053297, 0.0], [0.0, 0.0, 14.292883]], "positions": [[0.0, 0.0, 0.0], [1.458761, 2.526649, 0.0], [2.917523, 0.0, 0.0], [4.376284, 2.526649, 0.0], [1.458761, 0.842216, 2.382147], [2.917523, 3.368865, 2.382147], [4.376284, 0.842216, 2.382147], [5.835045, 3.368865, 2.382147], [2.917523, 1.684432, 4.764294], [4.376284, 4.211081, 4.764294], [5.835045, 1.684432, 4.764294], [7.293806, 4.211081, 4.764294], [4.376284, 2.526649, 7.146442], [2.917523, 0.0, 7.146442], [1.458761, 2.526649, 7.146442], [-0.0, 0.0, 7.146442], [5.835045, 3.368865, 9.528589], [4.376284, 0.842216, 9.528589], [2.917523, 3.368865, 9.528589], [1.458761, 0.842216, 9.528589], [7.293806, 4.211081, 11.910736], [5.835045, 1.684432, 11.910736], [4.376284, 4.211081, 11.910736], [2.917523, 1.684432, 11.910736]]}, "relaxed_by_dft_angstrom": {"symbols": ["Ta", "Au", "Au", "Au", "Au", "Au", "Au", "Au", "Au", "Au", "Au", "Au", "Au", "Au", "Au", "Au", "Au", "Au", "Au", "Au", "Au", "Au", "Au", "Au"], "cell": [[5.835045, 0.0, 0.0], [2.917523, 5.053297, 0.0], [0.0, 0.0, 14.292883]], "positions": [[-0.0, 0.0, 0.0], [1.458761, 2.526649, 0.0], [2.917522, 0.0, 0.0], [4.376284, 2.526649, 0.0], [1.43804, 0.830253, 2.32935], [2.917523, 3.392792, 2.32935], [4.397005, 0.830253, 2.32935], [5.835045, 3.368865, 2.441133], [2.917523, 1.684432, 4.726148], [4.37103, 4.214114, 4.769591], [5.835045, 1.678366, 4.769591], [7.29906, 4.214114, 4.769591], [4.376284, 2.526649, 7.146442], [2.917522, 0.0, 7.146442], [1.458761, 2.526649, 7.146442], [-0.0, 0.0, 7.146442], [5.835045, 3.368865, 9.566735], [4.381538, 0.839183, 9.523292], [2.917523, 3.374931, 9.523292], [1.453507, 0.839183, 9.523292], [7.314528, 4.223044, 11.963533], [5.835045, 1.660505, 11.963533], [4.355563, 4.223044, 11.963533], [2.917523, 1.684432, 11.851751]]}}, {"cell": "close-packed stack, one Ta in layer 1 from a fault", "dft_version": "0.2.0", "k_mesh": [11, 11, 4], "energy_eV": -312703.9381469417, "stress_GPa": [[-0.0732, -0.0095, -0.1363], [-0.0095, -0.0842, 0.0787], [-0.1363, 0.0787, 0.1377]], "total_site_moment_bohr_magnetons": 0.7, "start_made_by": "the ideal lattice", "start_angstrom": {"symbols": ["Ta", "Au", "Au", "Au", "Au", "Au", "Au", "Au", "Au", "Au", "Au", "Au", "Au", "Au", "Au", "Au", "Au", "Au", "Au", "Au", "Au", "Au", "Au", "Au"], "cell": [[5.835045, 0.0, 0.0], [2.917523, 5.053297, 0.0], [-1.458761, 0.842216, 14.292883]], "positions": [[0.0, 0.0, 0.0], [1.458761, 2.526649, 0.0], [2.917523, 0.0, 0.0], [4.376284, 2.526649, 0.0], [1.458761, 0.842216, 2.382147], [2.917523, 3.368865, 2.382147], [4.376284, 0.842216, 2.382147], [5.835045, 3.368865, 2.382147], [2.917523, 1.684432, 4.764294], [4.376284, 4.211081, 4.764294], [5.835045, 1.684432, 4.764294], [7.293806, 4.211081, 4.764294], [4.376284, 2.526649, 7.146442], [5.835045, 5.053297, 7.146442], [1.458761, 2.526649, 7.146442], [2.917523, 5.053297, 7.146442], [5.835045, 3.368865, 9.528589], [4.376284, 0.842216, 9.528589], [2.917523, 3.368865, 9.528589], [1.458761, 0.842216, 9.528589], [1.458761, 4.211081, 11.910736], [0.0, 1.684432, 11.910736], [4.376284, 4.211081, 11.910736], [2.917523, 1.684432, 11.910736]]}, "relaxed_by_dft_angstrom": {"symbols": ["Ta", "Au", "Au", "Au", "Au", "Au", "Au", "Au", "Au", "Au", "Au", "Au", "Au", "Au", "Au", "Au", "Au", "Au", "Au", "Au", "Au", "Au", "Au", "Au"], "cell": [[5.835045, 0.0, 0.0], [2.917523, 5.053297, 0.0], [-1.458761, 0.842216, 14.292883]], "positions": [[-0.004863, 0.002808, -0.000357], [1.464475, 2.52335, 0.003602], [2.913892, 0.010502, 0.010494], [4.365374, 2.524542, 0.010494], [1.435509, 0.831273, 2.341751], [2.915374, 3.394473, 2.341751], [4.397821, 0.829782, 2.343693], [5.830299, 3.371605, 2.426417], [2.916324, 1.685124, 4.733154], [4.373575, 4.212645, 4.778559], [5.836768, 1.680949, 4.762761], [7.297684, 4.211331, 4.762761], [4.378455, 2.522847, 7.144066], [5.839423, 5.053318, 7.144066], [1.460645, 2.525561, 7.137063], [2.915859, 5.054258, 7.147665], [5.847047, 3.361935, 9.534138], [4.377954, 0.841252, 9.531013], [2.910488, 3.360043, 9.521935], [1.462883, 0.852719, 9.521935], [1.462389, 4.238591, 11.953941], [-0.022011, 1.667535, 11.953941], [4.378212, 4.209968, 11.866459], [2.937056, 1.673155, 11.957527]]}}, {"cell": "close-packed stack, one Ta in layer 2 from a fault", "dft_version": "0.2.0", "k_mesh": [11, 11, 4], "energy_eV": -312703.93313855916, "stress_GPa": [[-0.1762, 0.0204, -0.0977], [0.0204, -0.1527, 0.0564], [-0.0977, 0.0564, 0.0721]], "total_site_moment_bohr_magnetons": 0.76, "start_made_by": "the ideal lattice", "start_angstrom": {"symbols": ["Au", "Au", "Au", "Au", "Ta", "Au", "Au", "Au", "Au", "Au", "Au", "Au", "Au", "Au", "Au", "Au", "Au", "Au", "Au", "Au", "Au", "Au", "Au", "Au"], "cell": [[5.835045, 0.0, 0.0], [2.917523, 5.053297, 0.0], [-1.458761, 0.842216, 14.292883]], "positions": [[0.0, 0.0, 0.0], [1.458761, 2.526649, 0.0], [2.917523, 0.0, 0.0], [4.376284, 2.526649, 0.0], [1.458761, 0.842216, 2.382147], [2.917523, 3.368865, 2.382147], [4.376284, 0.842216, 2.382147], [5.835045, 3.368865, 2.382147], [2.917523, 1.684432, 4.764294], [4.376284, 4.211081, 4.764294], [5.835045, 1.684432, 4.764294], [7.293806, 4.211081, 4.764294], [4.376284, 2.526649, 7.146442], [5.835045, 5.053297, 7.146442], [1.458761, 2.526649, 7.146442], [2.917523, 5.053297, 7.146442], [5.835045, 3.368865, 9.528589], [4.376284, 0.842216, 9.528589], [2.917523, 3.368865, 9.528589], [1.458761, 0.842216, 9.528589], [1.458761, 4.211081, 11.910736], [0.0, 1.684432, 11.910736], [4.376284, 4.211081, 11.910736], [2.917523, 1.684432, 11.910736]]}, "relaxed_by_dft_angstrom": {"symbols": ["Au", "Au", "Au", "Au", "Ta", "Au", "Au", "Au", "Au", "Au", "Au", "Au", "Au", "Au", "Au", "Au", "Au", "Au", "Au", "Au", "Au", "Au", "Au", "Au"], "cell": [[5.835045, 0.0, 0.0], [2.917523, 5.053297, 0.0], [-1.458761, 0.842216, 14.292883]], "positions": [[0.011068, 0.016009, 0.060913], [1.450431, 2.509059, 0.060913], [2.885072, 0.018735, 0.057131], [4.37396, 2.52799, -0.048201], [1.455691, 0.843989, 2.383577], [2.913177, 3.371374, 2.392758], [4.373104, 0.841605, 2.394346], [5.833985, 3.371924, 2.394346], [2.901375, 1.670762, 4.713197], [4.380049, 4.2319, 4.713197], [5.861681, 1.669054, 4.716262], [7.291061, 4.212666, 4.827748], [4.381038, 2.523904, 7.105523], [5.835032, 5.053305, 7.160964], [1.468904, 2.517688, 7.14099], [2.930355, 5.048993, 7.14099], [5.837357, 3.359989, 9.512336], [4.385126, 0.844652, 9.512336], [2.920061, 3.367399, 9.527594], [1.456666, 0.843426, 9.519554], [1.446867, 4.217948, 11.913821], [-0.001264, 1.685162, 11.915887], [4.382741, 4.215303, 11.906325], [2.917095, 1.67673, 11.906325]]}}, {"cell": "close-packed stack, one Ta in layer 3 from a fault", "dft_version": "0.2.0", "k_mesh": [11, 11, 4], "energy_eV": -312703.9484084224, "stress_GPa": [[-0.157, 0.0094, -0.1036], [0.0094, -0.1461, 0.0598], [-0.1036, 0.0598, 0.0642]], "total_site_moment_bohr_magnetons": 0.73, "start_made_by": "the ideal lattice", "start_angstrom": {"symbols": ["Au", "Au", "Au", "Au", "Au", "Au", "Au", "Au", "Ta", "Au", "Au", "Au", "Au", "Au", "Au", "Au", "Au", "Au", "Au", "Au", "Au", "Au", "Au", "Au"], "cell": [[5.835045, 0.0, 0.0], [2.917523, 5.053297, 0.0], [-1.458761, 0.842216, 14.292883]], "positions": [[0.0, 0.0, 0.0], [1.458761, 2.526649, 0.0], [2.917523, 0.0, 0.0], [4.376284, 2.526649, 0.0], [1.458761, 0.842216, 2.382147], [2.917523, 3.368865, 2.382147], [4.376284, 0.842216, 2.382147], [5.835045, 3.368865, 2.382147], [2.917523, 1.684432, 4.764294], [4.376284, 4.211081, 4.764294], [5.835045, 1.684432, 4.764294], [7.293806, 4.211081, 4.764294], [4.376284, 2.526649, 7.146442], [5.835045, 5.053297, 7.146442], [1.458761, 2.526649, 7.146442], [2.917523, 5.053297, 7.146442], [5.835045, 3.368865, 9.528589], [4.376284, 0.842216, 9.528589], [2.917523, 3.368865, 9.528589], [1.458761, 0.842216, 9.528589], [1.458761, 4.211081, 11.910736], [0.0, 1.684432, 11.910736], [4.376284, 4.211081, 11.910736], [2.917523, 1.684432, 11.910736]]}, "relaxed_by_dft_angstrom": {"symbols": ["Au", "Au", "Au", "Au", "Au", "Au", "Au", "Au", "Ta", "Au", "Au", "Au", "Au", "Au", "Au", "Au", "Au", "Au", "Au", "Au", "Au", "Au", "Au", "Au"], "cell": [[5.835045, 0.0, 0.0], [2.917523, 5.053297, 0.0], [-1.458761, 0.842216, 14.292883]], "positions": [[-0.004422, 0.002553, 0.047047], [1.460091, 2.525881, -0.007355], [2.911621, 0.007832, 0.0075], [4.366551, 2.527844, 0.0075], [1.472699, 0.856222, 2.445407], [2.912363, 3.349791, 2.445407], [4.348884, 0.858035, 2.443129], [5.835819, 3.368418, 2.335433], [2.917417, 1.684493, 4.766946], [4.37645, 4.210985, 4.767878], [5.835153, 1.684849, 4.767756], [7.2935, 4.21078, 4.767756], [4.362381, 2.511842, 7.091045], [5.840916, 5.072741, 7.091045], [1.48675, 2.510489, 7.093678], [2.915314, 5.054573, 7.197605], [5.839071, 3.366541, 9.480324], [4.375144, 0.842875, 9.538943], [2.923905, 3.359854, 9.514646], [1.469756, 0.841194, 9.514646], [1.458699, 4.20887, 11.902559], [0.001884, 1.685592, 11.902559], [4.375841, 4.211337, 11.893828], [2.914848, 1.685977, 11.913548]]}}], "run_times": ["r²SCAN equation of state in the DFT code (1 atoms): 14 s on 16 vCPUs (Intel Xeon).", "vibrations with the learned potential PET-OMat (108 atoms): 68 s on 16 vCPUs (Intel Xeon).", "search for sites, and vibrations, with the learned potential PET-OMat (108 atoms): 90 s on 16 vCPUs (AMD EPYC).", "r²SCAN relaxation, 2 runs (24 to 108 atoms): 36 to 155 s each on 16 vCPUs (AMD EPYC).", "r²SCAN relaxation, 6 runs (24 to 108 atoms): 57 to 938 s each on 60 vCPUs (AMD EPYC).", "search for states of lower symmetry with the learned potential PET-OMat (24 atoms): 15 s on 16 vCPUs (AMD EPYC)."]}